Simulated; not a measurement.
{"formula": "CoNi9Ge2", "space_group": "P4/mmm", "property": "relaxed structure and formation energy", "method": {"name": "r²SCAN", "program": "dft", "known_error": "On magnetic metals in our tests, it missed measured formation enthalpies by 0.08 eV per atom and volumes by 2% on average. Its competing phases and elements may have used any of our builds. Put on one zero, their energies agreed within 0.13 meV per atom in nine of ten, but about one magnetic run in fifty ended in another state."}, "notes": ["A learned potential took the relaxation's first steps, and DFT finished it. No distortion of lower symmetry was looked for, except any that an order of spins or orbitals brings, so the crystal may be unstable against one.", "The hull is built from a list of measured and predicted phases of these elements, in the same method. Most of those were relaxed by a learned potential and then loosely by DFT, which in a few left the potential's cell as it was.", "In our tests the cohesive energies of 22 transition metals missed by 0.4 eV per atom on average, and a compound carries its elements' errors in proportion.", "The states at the Fermi level are averaged over about 0.1 eV.", "A label such as Ni1 counts that element's sites, in the structure's order.", "The formation energy is relative to ferromagnetic fcc Co (lower in r²SCAN than its usual form), ferromagnetic fcc Ni and diamond Ge.", "Our list of phases has no other structure of this formula, so none was compared.", "r²SCAN puts the magnetic metals Cr, Fe and Co too low in energy beside many of their compounds, so one that has been made can seem unstable, most of all where that element is among its competing phases. In our tests, the formation energies of CoSb, Co₂P, Zr₂Co, HfCo₂, FeGe, FeSi and Cr₃Si lay about 0.1 to 0.2 eV per atom above measured ones, but those of Pt's alloys with Cr or Fe (CrPt₃, FePt, FePt₃ and Fe₃Pt) lay about as far below.", "r²SCAN can give a metal moments that are too large, or that the real one lacks, and can choose the wrong order."], "caution": "Some of these results are doubtful; see the notes after them.", "values": {"formation_energy_eV_per_atom": -0.146, "energy_above_hull_meV_per_atom": 21, "cohesive_energy_eV_per_atom": 4.68, "band_gap_eV": 0.0, "states_at_fermi_level_per_eV_per_atom": 0.6, "unenhanced_sommerfeld_coefficient_mJ_per_K2_per_mol_of_atoms": 1.4, "density_g_per_cm3": 9.28, "volume_Å3_per_atom": 10.92, "magnetic_order": "ferromagnetic", "kind_of_order_is_decided_in_this_method": false, "net_moment_μB_per_formula_unit": 5.33, "dimensions_of_bonding": 3, "is_polar": false, "nearest_neighbours_Å": {"Co–Ni": 2.47, "Ni–Ni": 2.47, "Ni–Ge": 2.49}, "neighbours": {"Co": "12 Ni (8 at 2.47 and 4 at 2.49 Å) [cuboctahedron]", "Ni1": "8 Ni at 2.47 Å and 4 Co at 2.49 Å [cuboctahedron]", "Ni2": "8 Ni at 2.49 Å and 4 Ge at 2.50 Å [cuboctahedron]", "Ni3": "4 Ge at 2.49 Å and 8 Ni (4 at 2.49 and 4 at 2.51 Å) [cuboctahedron]", "Ni4": "2 Co at 2.47 Å, 8 Ni (2 at 2.47, 4 at 2.49 and 2 at 2.51 Å) and 2 Ge at 2.51 Å [cuboctahedron]", "Ge": "12 Ni (4 at 2.49, 4 at 2.50 and 4 at 2.51 Å) [cuboctahedron]"}, "shortest_distances_of_other_pairs_Å": {"Co–Ge": 3.51, "Co–Co": 3.52, "Ge–Ge": 3.52}, "lowest_mixture_of_other_formulas": [{"formula": "Ni3Ge", "space_group": "Pm-3m", "share_of_atoms": 0.667, "formation_energy_eV_per_atom": -0.244, "structure_is_from": "the Materials Project"}, {"formula": "CoNi8", "space_group": "I4/mmm", "share_of_atoms": 0.214, "formation_energy_eV_per_atom": -0.007, "structure_is_from": "Alexandria"}, {"formula": "CoNi", "space_group": "Pmma", "share_of_atoms": 0.119, "formation_energy_eV_per_atom": -0.024, "structure_is_from": "our own calculations"}], "energy_above_that_mixture_meV_per_atom": 21}, "structure": {"cell": {"a": 3.523, "c": 10.559}, "sites": [["Co", "1a", 0, 0, 0], ["Ni", "1c", 0.5, 0.5, 0], ["Ni", "2e", 0, 0.5, 0.5], ["Ni", "2h", 0.5, 0.5, 0.3329], ["Ni", "4i", 0, 0.5, 0.1636], ["Ge", "2g", 0, 0, 0.3324]], "relaxed_in": "r²SCAN", "before_relaxation": {"source": "a calculated one from the Alexandria database", "space_group": "P4/mmm", "cell": {"a": 3.561, "c": 10.684}, "sites": [["Co", "1a", 0, 0, 0], ["Ni", "1c", 0.5, 0.5, 0], ["Ni", "2e", 0, 0.5, 0.5], ["Ni", "2h", 0.5, 0.5, 0.3322], ["Ni", "4i", 0, 0.5, 0.162], ["Ge", "2g", 0, 0, 0.3316]]}}, "notes_on_the_results": {"notes": ["The relaxed crystal is itself among the listed phases, one from Alexandria.", "The magnetic order is undecided, since the lowest states are too close to rank with confidence."]}, "run_times": {"relaxation_and_ground_state": ["The learned potential PET-OMat, first guess at the structure, which DFT may not use (12 atoms): 9 s on 4 vCPUs (Intel Xeon).", "r²SCAN single point, 7 runs (12 atoms): from 12 s (324 k-points, light settings) to 31 s (324 k-points, spin-polarised, light settings) on 4 vCPUs (AMD EPYC), summing to 2.8 min.", "r²SCAN single point, 10 runs (spin-polarised): from 14 s (24 atoms, 162 k-points, light settings) to 81 s (24 atoms, 200 k-points, light settings) on 16 vCPUs (AMD EPYC), summing to 6.5 min.", "r²SCAN relaxation, 2 runs (spin-polarised, 5 steps): 12 s (12 atoms, 288 k-points) and 77 s (24 atoms, 392 k-points) on 16 vCPUs (AMD EPYC).", "r²SCAN single point, 3 runs (spin-polarised, light settings): from 42 s (24 atoms, 192 k-points) to 2.9 min (48 atoms, 81 k-points) on 16 vCPUs (AMD EPYC), summing to 4.4 min.", "r²SCAN single point with band energies (12 atoms, 784 k-points, bands at 164 k-points, spin-polarised): 23 s on 16 vCPUs (AMD EPYC).", "Together these used 3.6 vCPU-hours."]}}